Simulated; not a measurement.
{"formula": "Ca2Ga6Al", "space_group": "P-3m1", "property": "orbital make-up of the electronic states", "method": {"name": "r²SCAN, with Löwdin's projections of the states", "program": "our DFT code", "known_error": "In our tests on 61 crystals, our DFT code and VASP agreed within 0.05 eV on a centre and 1 point on a share nine times in ten, but another choice of orbitals often changes a share by 10 to 60% of itself, and typically moves a centre by 0.1 eV, or by 0.3 for an early metal's d and 0.7 for a metal's p."}, "notes": ["Our DFT code projects the states on free atoms' orbitals, made orthogonal by Löwdin's method, and our own script averages over energy, so counts and shares are approximate.", "A shell's centre is the mean energy of the middle 80% of its filled states, over all its element's atoms, and its marks are the means around their 10% and 90% points. Its count includes its share of the bonds, so a formally empty shell has one too.", "Energies are from the Fermi level, and states are counted down to −17 eV. A shell may have gaps between its marks, so its centre is a mean and needn't be a level. Weight in a distant band can pull a mark far out, and the centre too.", "Densities of states are of both spins, and are converged to about 5%, except beside narrow peaks and in dips. Those at the Fermi level are averaged over about 0.1 eV, so beside a steep edge they take in its tail.", "The rest of the states lies in shells that aren't named, such as most elements' outer s, or in no orbital, as between the atoms. Most metals' empty p shells aren't projected on, so their neighbours' counts and shares take in part of that weight.", "The empty d shell of Ca is projected on for the shares, and not for the counts.", "The d shell of Ca is wide enough to take in part of the neighbours' states, so its weight at the Fermi level can be too high."], "structure": {"cell": {"a": 5.881, "c": 5.866}, "sites": [["Ca", "2d", "1/3", "2/3", 0.1391], ["Ga", "6i", 0.1778, 0.8222, 0.6626], ["Al", "1a", 0, 0, 0]], "relaxed_in": "r²SCAN", "starting_structure": "a calculated one from the Alexandria database"}, "values": {"filled_shells": {"Ga 4s": {"electrons_per_atom": 1.2, "centre_eV": -6.19, "lower_mark_eV": -9.9, "upper_mark_eV": -1.7}, "Ga 4p": {"electrons_per_atom": 2.3, "centre_eV": -3.37, "lower_mark_eV": -8.2, "upper_mark_eV": -0.7}, "Al 3p": {"electrons_per_atom": 2.3, "centre_eV": -3.68, "lower_mark_eV": -8.1, "upper_mark_eV": -1.0}}, "states_at_the_fermi_level_per_eV_per_atom": 0.32, "mean_states_per_eV_per_atom_in_ranges_from_the_fermi_level": {"−1.5 to 0 eV": 0.38, "−0.3 to 0 eV": 0.29, "0 to 0.3 eV": 0.31, "0 to 1.5 eV": 0.32}, "shares_at_the_fermi_level_percent": {"Ga 4p": 55, "Ca 3d": 21, "Ga 4s": 14, "Al 3p": 4, "the rest": 5}, "states_at_the_fermi_level_per_eV_per_atom_of_its_element": {"Ca 3d": 0.31, "Ga 4s": 0.067, "Ga 4p": 0.27, "Al 3p": 0.13}}, "ground_state": {"method": "r²SCAN", "program": "our DFT code", "energy_above_hull_meV_per_atom": 45, "magnetic_order": "none"}, "notes_on_the_results": {"notes": ["Within 1.5 eV of the Fermi level the density of states, per eV and atom and averaged over about 0.1 eV, is highest (0.49) at −1.15 eV. Within 1.5 eV of the Fermi level it is lowest (0.26) at +0.35 eV."]}, "run_times": {"this_property": ["Our DFT code, r²SCAN single point with density of states, 2 runs (9 atoms, 294 k-points, 1,859-point k-mesh for the density of states): 14 to 16 s each on 16 vCPUs (AMD EPYC).", "Of these, the runs added for the analysis of the shells (methods run: r²SCAN) used 3.7 vCPU-minutes.", "Of these, the runs added for the analysis of the Fermi level (methods run: r²SCAN) used 4.3 vCPU-minutes.", "A calculation may also rest on runs that weren't added for it."]}}